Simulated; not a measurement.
{"formula": "CsLaFe4P4", "space_group": "P4/mmm", "property": "band gap", "method": {"name": "HSE06, without phonons or spin–orbit coupling", "program": "dft", "known_error": "In our tests HSE06 closed several narrow gaps, of up to 0.3 eV, and an optical one of 0.75 eV. A zero can also be false where the real crystal has a lower symmetry."}, "notes": ["The run keeps the crystal's symmetry, so it could miss a gap that needs orbitals or charges to order.", "The remaining notes are on the crystal's structure and ground state.", "r²SCAN puts the magnetic metals Cr, Fe and Co too low in energy beside many of their compounds, so one that has been made can seem unstable, most of all where that element is among its competing phases.", "In square sheets of Fe in tetrahedra, r²SCAN gives moments that are too large, and often a gap. Real crystals with such sheets are mostly metals, with smaller moments or, as in FeSe and LiFeAs, no magnetic order.", "r²SCAN can give a metal moments that are too large, or that the real one lacks, and can choose the wrong order."], "caution": "The crystal's structure or ground state is in some doubt; see the notes after the results.", "values": {"band_gap_eV": 0.0}, "structure": {"cell": {"a": 3.876, "c": 12.864}, "sites": [["Cs", "1a", 0, 0, 0], ["La", "1d", 0.5, 0.5, 0.5], ["Fe", "4i", 0, 0.5, 0.2827], ["P", "2g", 0, 0, 0.3764], ["P", "2h", 0.5, 0.5, 0.1902]], "relaxed_in": "r²SCAN", "starting_structure": "a calculated one, made by putting other elements into a structure from the Materials Project or the Crystallography Open Database and relaxing it with the learned potential PET-OMat"}, "ground_state": {"method": "r²SCAN", "program": "dft", "energy_above_hull_meV_per_atom": 2, "band_gap_eV": 0.0, "magnetic_order": "antiferromagnetic"}, "notes_on_the_results": {"notes": ["The valence and conduction bands overlap, by at least 0.68 eV.", "The remaining notes are on the crystal's structure and ground state.", "In its magnetic order, a distortion strains the crystal by up to 1.3%, which is averaged out in the structure that is given."]}, "run_times": {"this_property": ["HSE06 single point with band energies (20 atoms, 75 k-points, bands at 10 k-points, spin-polarised): 2.4 min on 32 vCPUs (Intel Xeon).", "HSE06 single point (20 atoms, 75 k-points, spin-polarised): 1.7 min on 32 vCPUs (Intel Xeon).", "Together these used 2.2 vCPU-hours."]}}